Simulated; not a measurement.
{"formula": "Na2AsTe2", "space_group": "P2_12_12_1", "property": "spin–orbit splittings at the band edges", "method": {"name": "r²SCAN with spin–orbit coupling", "program": "dft", "known_error": "In our tests on 11 semiconductors with no atom heavier than tellurium, r²SCAN's split-off energies were typically 5% under the measured ones (in Carrier and Wei, arXiv:cond-mat/0403409), while its gaps are usually too narrow, and its spin splittings have had only one test against measurement (Sakano et al., arXiv:1205.3005)."}, "notes": ["The bands, and so the gap, were made self-consistent with spin–orbit coupling, with no atom moved.", "Coordinates of k are in the reciprocal axes of the conventional cell.", "The remaining notes are on the crystal's structure and ground state.", "The gap in r²SCAN+rVV10 is typically 20 to 30% too narrow, by our tests."], "values": {"r²SCAN_gap_without_the_coupling_eV": 1.37, "r²SCAN_gap_with_the_coupling_eV": 1.29, "valence_top_at": "near k = (0, 0.25, 0)", "conduction_bottom_at": "near k = (0.33, 0, 0)", "valence_spin_splitting_meV": 65, "conduction_spin_splitting_meV": 23}, "structure": {"cell": {"a": 8.68, "b": 9.745, "c": 13.865}, "sites": [["Na", "4a", 0.0732, 0.1287, 0.3765], ["Na", "4a", 0.088, 0.638, 0.8708], ["Na", "4a", 0.1731, 0.561, 0.5619], ["Na", "4a", 0.2245, 0.7564, 0.3087], ["As", "4a", 0.1022, 0.9771, 0.0614], ["As", "4a", 0.2217, 0.8503, 0.6358], ["Te", "4a", 0.0123, 0.8445, 0.5005], ["Te", "4a", 0.0831, 0.4512, 0.2918], ["Te", "4a", 0.1028, 0.9592, 0.7888], ["Te", "4a", 0.2362, 0.2456, 0.5675]], "relaxed_in": "r²SCAN+rVV10", "starting_structure": "a measured one from the Crystallography Open Database"}, "ground_state": {"method": "r²SCAN+rVV10", "program": "dft", "energy_above_hull_meV_per_atom": 0, "magnetic_order": "none"}, "notes_on_the_results": {"notes": ["Without the coupling, neither edge is a threefold level that lies clear of the other bands, so no split-off energy is given.", "Spins at the valence edge: the band's two branches lie 65 meV apart. The edge lies 0.161 Å⁻¹ from Γ, where time reversal makes them meet, and 102 meV higher than the band there. That is more than the splitting, so the edge has been moved by something else, and no linear coefficient describes it. Close to Γ the band's branches part by 2αk, with α of 0.99 eV Å along [0 1 0], 0.13 along [0 0 1], and next to nothing at right angles to both, which doesn't count as the edge's.", "Spins at the conduction edge: the band's two branches lie 23 meV apart. The edge lies 0.121 Å⁻¹ from the zone-boundary point k = (0.5, 0, 0), where time reversal makes them meet, and 102 meV lower than the band there. That is more than the splitting, so the edge has been moved by something else, and no linear coefficient describes it."]}, "run_times": {"this_property": ["r²SCAN single point, 2 runs (40 atoms): 24 s (8 k-points) and 57 s (36 k-points) on 4 vCPUs.", "r²SCAN single point with band energies, 2 runs (40 atoms, 8 k-points): 40 s (bands at 20 k-points) and 51 s (bands at 29 k-points) on 16 vCPUs (AMD EPYC).", "r²SCAN single point with band energies (40 atoms, 8 k-points, bands at 20 k-points): 4 s on one H100 GPU.", "r²SCAN single point with band energies (40 atoms, 8 k-points, bands at 5 k-points): 60 s on 4 vCPUs (Intel Xeon 6975P-C).", "r²SCAN+SOC single point with band energies (40 atoms, 8 k-points, with a search for the band edges over many further k-points): 23 min on 16 vCPUs (Intel Xeon).", "Together these used 6.7 vCPU-hours and 4 s of an H100."]}}